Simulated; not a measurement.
{"fragment": "Al(CH3CH(CH2)CH3)2(acac)", "formula": "AlC13H25O2", "abbreviations": {"CH3CH(CH2)CH3": "isobutyl, C4H9", "acac": "acetylacetonate, C5H7O2"}, "face": "Al₃Sc(111)", "about": "Part of a network of reactions for the thermal atomic layer deposition of Al3Sc on itself. The slab was cut from the crystal at rev-vdW-DF2's lattice (a = 4.094 Å), and is 7.3 Å thick, with its lowest 50% of atoms held and Al and Sc outermost. In rev-vdW-DF2 it had the lowest surface energy of 9 endings of 5 low-index faces that aren't polar, each in its smallest cell, at chemical potentials midway between those of the film's equilibria with its two neighbouring solids. In rev-vdW-DF2's tests of this slab with Cl, CO and an adatom, a finer k-mesh than the energies' moved an energy of adsorption by up to 0.03 eV (2.3%), a wider cell (where the site was the same) by 0.04 eV (2.8%), and more held layers by 0.11 eV (7.6%), where the percentages are of those energies' mean size.", "method": "Plane-wave PAW DFT. rev-vdW-DF2 made the structures and vibrations, from starts that learned potentials proposed, and r²SCAN+rVV10, optB88-vdW and RPBE are single points on those structures. optB88-vdW is close kin to rev-vdW-DF2, so their agreement shows little, and RPBE has no dispersion, so it binds large fragments too weakly. A star marks what is adsorbed. Each fragment is alone in its cell on a clean face, where a film that grows is crowded and rough. Energies are electronic, with no zero-point energy unless they say so. The slab is Al84Sc28, with its lowest 56 atoms held, in a cell of 2.03 nm² by 27.5 Å, with a dipole correction. Its k-mesh is 2×2 shifted for structures and 2×2 shifted for energies, which are extrapolated from a Gaussian smearing of 0.2 eV. Each energy had a search for lower electronic states. rev-vdW-DF2's also tested for a magnet, and the other methods have spin only where it found one. Free molecules and solids were relaxed in rev-vdW-DF2 too, in cells and meshes of their own, and each method has one cutoff for them and the slab. Atoms count as bonded within 1.22 times the sum of their covalent radii plus 0.1 Å, and hollows of different stacking aren't told apart. Wavenumbers are with the slab held still, so by the reduced mass the stretch of a bond to one of its atoms is too low, by up to about half where that atom is much the lighter.", "search": "The learned potential PET-MAD relaxed 112 starts, which were made by docking it at random sites. It then tried 96 changes to the lowest. Another learned potential relaxed 144 more starts. DFT relaxed 4 of the proposed structures.", "known_errors": ["Against 9 binding energies of H, O and small molecules on Ru, Rh and Ir, derived from measurements, the mean absolute error was 0.33 eV (29% of the mean size) in rev-vdW-DF2, 0.49 (43%) in r²SCAN+rVV10, 0.33 (29%) in optB88-vdW and 0.29 (25%) in RPBE. In rev-vdW-DF2, all of them were too strong. RPBE's error is mostly that of NH₃ and two alkanes, which it binds too weakly or not at all. In rev-vdW-DF2, 7 differences between them of over 0.2 eV (0.61 on average) were 25% off, and 100% had the right sign. So rev-vdW-DF2 missed our pass mark (0.2 eV and 25%, with differences under 50% off and 85% right in sign). Trends between faces are barely tested. No measured case had a halogen, a precursor or a large ligand, or was on Mo or a compound.", "In all 26 whole reactions that were checked against tabulated enthalpies (of metal halides, carbonyls and RuO₄), all four methods put the way from the gaseous precursor to the film too far uphill, by a mean 1.6 to 1.9 eV a molecule (47% to 57% of the mean size). Their spread doesn't show this error, and how it's shared among the steps is unknown.", "A random 75 early fragments were searched again, about three times as hard and from another seed. In rev-vdW-DF2 that found a state over 0.1 eV lower (3% of a mean formation energy) in 6 of them, by at most 0.8 eV. The larger ones among them had had about 50 to 65 starts on PET-MAD, where later ones have 112."], "first_starts_that_became_something_else_on_PET-MAD": {"Al(CH3CH(CH2)CH3)(acac)* + CH3CH(CH2)CH3*": 2}, "adsorption_energy_eV": {"reaction": "Al(CH3CH(CH2)CH3)2(acac)(g) → Al(CH3CH(CH2)CH3)2(acac)*", "rev-vdW-DF2": -1.61, "r²SCAN+rVV10": -1.7, "optB88-vdW": -1.73, "RPBE": 0.93, "range": "2.66 eV, 178% of their mean size (0.12 eV without RPBE)", "signs": "differ, but only by RPBE's"}, "formation_energy_eV": {"reaction": "Al(solid) + 13 CH4(g) + 2 H2O(g) → Al(CH3CH(CH2)CH3)2(acac)* + 15.5 H2(g)", "rev-vdW-DF2": 6.93, "r²SCAN+rVV10": 8.07, "optB88-vdW": 6.4, "RPBE": 11.85, "range": "5.45 eV, 66% of their mean size (1.67 eV without RPBE)", "signs": "agree"}, "desorption": {"about": "Whole, by detailed balance with an ideal gas, assuming that every collision sticks with no barrier, on 15 sites a nm². It may react sooner. The adsorbate's atoms vibrate harmonically on a rigid slab, with imaginary modes and those under 50 cm⁻¹ raised to that, which understates the entropy of what is loosely bound.", "°C": [200, 300, 400], "rev-vdW-DF2_zero_point_change_on_adsorbing_eV": -0.06, "free_energy_of_adsorption_at_10_Pa_eV": {"rev-vdW-DF2": [-0.02, 0.32, 0.66], "r²SCAN+rVV10": [-0.11, 0.23, 0.57], "optB88-vdW": [-0.13, 0.21, 0.55]}, "log10_rate_constant_per_s": {"rev-vdW-DF2": [3.5, 6.5, 8.6], "r²SCAN+rVV10": [2.6, 5.7, 7.9], "optB88-vdW": [2.3, 5.5, 7.7], "range": [1.2, 1.0, 0.9]}, "unbound_at_this_structure_or_too_weakly_bound_for_a_rate_in": ["RPBE"]}, "in_rev-vdW-DF2": {"bonded": "C to 1 Sc (×2); H to 1 Sc (×3); C to 1 Al and 1 Sc; O to 1 Al (×2); C to 1 Al", "bonds_to_the_slab_Å": {"C2–Sc(s)": [2.75], "H3–Sc(s)": [2.19], "C28–Sc(s)": [2.7], "H30–Sc(s)": [2.21], "C32–Al(s)": [2.43], "C32–Sc(s)": [2.65], "O33–Al(s)": [1.92], "C34–Al(s)": [2.41], "H40–Sc(s)": [2.27], "O41–Al(s)": [2.0]}, "own_bonds_Å": {"Al1–C2": 1.99, "C2–C5": 1.55, "C5–C7": 1.53, "C5–C11": 1.53, "Al1–C15": 1.98, "C15–C18": 1.54, "C18–C20": 1.53, "C18–C24": 1.53, "C28–C32": 1.51, "Al1–O33": 1.86, "C32–O33": 1.45, "C32–C34": 1.46, "C34–C36": 1.38, "C36–C37": 1.49, "Al1–O41": 1.88, "C36–O41": 1.4}, "bader_charge_e": -1.75, "bader_charges_e": {"Al1": 2.37, "C2": -0.72, "C5": 0.09, "C7": 0.02, "C11": 0.02, "C15": -0.66, "C18": 0.09, "C20": 0.01, "C24": 0.03, "C28": -0.02, "C32": 0.02, "O33": -1.42, "C34": -0.19, "C36": 0.37, "C37": -0.02, "O41": -1.42}, "work_function_eV": {"clean": 4.43, "with_it": 3.89}, "d_band_centre_of_the_bonded_atoms_when_clean_eV": 1.96, "largest_move_of_a_slab_atom_Å": 0.2, "wavenumbers_cm-1": "25 36 38 58 70 72 80 89 92 113 132 142 160 165 178 196 212 233 240 242 245 258 273 281 290 298 332 345 356 368 373 386 396 410 448 466 519 525 553 589 630 652 666 681 777 800 803 807 843 896 898 924 931 932 936 942 972 990 996 1000 1012 1021 1040 1055 1124 1147 1151 1155 1170 1192 1195 1197 1270 1295 1299 1307 1308 1344 1347 1348 1358 1362 1366 1368 1371 1393 1425 1432 1434 1440 1441 1445 1451 1455 1458 1462 1504 1517 2655 2680 2683 2840 2886 2903 2905 2914 2918 2919 2928 2932 2937 2946 2973 2977 2979 2987 2992 2993 2999 3000 3027 3036 3063", "poses_and_their_eV_above_it_on_the_structures_mesh": [["C to 1 Sc (×2); H to 1 Sc (×3); C to 1 Al and 1 Sc; O to 1 Al (×2); C to 1 Al", 0.0], ["C to 1 Sc (×2); H to 1 Sc (×4); C to 1 Al and 1 Sc; O to 1 Al (×2); C to 1 Al", 0.01], ["C to 1 Sc (×2); H to 1 Sc (×2); C to 1 Al; C to 1 Al and 1 Sc; O to 1 Al", 0.06]], "structure_Å": "Al1 0.00 0.00 2.97; C2 -0.64 1.85 2.61; H3 -1.47 1.88 1.85; H4 0.21 2.47 2.24; C5 -1.27 2.53 3.85; H6 -0.62 2.31 4.72; C7 -1.33 4.06 3.70; H8 -1.75 4.52 4.61; H9 -1.98 4.34 2.86; H10 -0.34 4.49 3.52; C11 -2.66 1.95 4.12; H12 -3.10 2.38 5.03; H13 -3.33 2.18 3.28; H14 -2.63 0.86 4.24; C15 0.08 -0.62 4.85; H16 -0.67 -0.03 5.41; H17 -0.29 -1.67 4.92; C18 1.43 -0.52 5.59; H19 2.13 -1.24 5.12; C20 2.04 0.88 5.47; H21 3.00 0.95 6.00; H22 2.21 1.17 4.42; H23 1.36 1.63 5.92; C24 1.29 -0.92 7.06; H25 0.61 -0.22 7.58; H26 0.88 -1.93 7.16; H27 2.26 -0.89 7.58; C28 -1.17 -3.55 2.56; H29 -0.68 -4.51 2.74; H30 -2.15 -3.75 2.04; H31 -1.50 -3.13 3.52; C32 -0.26 -2.57 1.86; O33 -0.84 -1.24 1.87; C34 1.14 -2.61 2.26; H35 1.52 -3.60 2.55; C36 2.06 -1.58 2.25; C37 3.48 -1.73 2.69; H38 3.75 -2.78 2.85; H39 3.65 -1.16 3.61; H40 4.23 -1.26 1.99; O41 1.63 -0.26 2.07; Sc(s) -0.56 2.01 -0.14; Sc(s) -1.60 -3.76 -0.10; Al(s) 1.10 -2.97 -0.12; Al(s) -1.25 -0.83 0.05; Sc(s) 3.82 -1.87 -0.16; Al(s) 1.73 0.20 0.13"}, "run_times": ["a search for a fragment's poses with the learned potential PET-MAD (153 atoms): 2,008 s on 16 vCPUs (Intel Xeon).", "relaxations with a learned potential, and not DFT (153 atoms): 53 s on one shared H100.", "rev-vdW-DF2 relaxation of a slab, 5 runs (112 to 153 atoms): 53 to 809 s each on 16 vCPUs (AMD EPYC, Intel Xeon).", "rev-vdW-DF2 single point on a slab, with a search for lower electronic states, 3 runs (112 to 153 atoms): 47 to 405 s each on 16 vCPUs (AMD EPYC, Intel Xeon).", "r²SCAN+rVV10 single point on a slab, with a search for lower electronic states, 2 runs (112 to 153 atoms): 153 to 501 s each on 16 vCPUs (AMD EPYC, Intel Xeon).", "optB88-vdW single point on a slab, with a search for lower electronic states, 2 runs (112 to 153 atoms): 37 to 67 s each on 16 vCPUs (AMD EPYC).", "RPBE single point on a slab, with a search for lower electronic states, 2 runs (112 to 153 atoms): 37 to 130 s each on 16 vCPUs (AMD EPYC, Intel Xeon).", "rev-vdW-DF2 force constants of an adsorbate by finite differences in the DFT code, 7 runs (153 atoms): 737 to 2,423 s each on 16 vCPUs (AMD EPYC, Intel Xeon)."]}